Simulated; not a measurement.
{"formula": "SnP2S6", "space_group": "R3", "property": "dielectric response", "method": {"name": "r²SCAN perturbation theory for the field, and r²SCAN+rVV10 finite displacements for the vibrations, at 0 K", "program": "dft", "known_error": "In our tests against measurements, in r²SCAN, electronic permittivities of main-group and closed-shell compounds were typically 4% too high (65 crystals), and static ones under 20 were 4% off (85, mostly measured at room temperature)."}, "notes": ["The indices and the reflectance, at normal incidence, hold well below the gap and above the vibrations, and the polarisability is by Clausius and Mossotti's relation. A single permittivity is a mean over directions, and the single index and the reflectance follow from the mean electronic permittivity. The principal indices are listed lowest first, and the birefringence is their spread.", "Tensors have x along a and y in the plane of a and b, and a Born tensor is that of the atom at its site's listed position, with a row for each direction of the field. An element's sites are numbered in the structure's order.", "The listed frequencies are harmonic, at Γ and transverse, with each degenerate set given once. Stability away from Γ wasn't calculated.", "The static permittivity is for a cell that keeps its shape, so it leaves out any part from a piezoelectric strain.", "The values leave out spin–orbit coupling.", "The remaining notes are on the crystal's structure and ground state.", "The gap in r²SCAN+rVV10 is typically 20 to 30% too narrow, by our tests."], "values": {"static_permittivity": 9.97, "electronic_permittivity": 6.22, "ionic_permittivity": 3.76, "refractive_index": 2.49, "principal_refractive_indices": [2.165, 2.643, 2.643], "birefringence": 0.478, "reflectance_below_the_gap": 0.183, "electronic_polarisability_Å3_per_formula_unit": 30.9, "static_permittivity_tensor": [[12.3, 0, 0], [0, 12.3, 0], [0, 0, 5.27]], "electronic_permittivity_tensor": [[6.98, 0, 0], [0, 6.98, 0], [0, 0, 4.69]], "born_charges_e": [{"site": "Sn", "mean": 4.0, "tensor": [[4.71, 0.02, 0], [-0.02, 4.71, 0], [0, 0, 2.58]]}, {"site": "P1", "mean": 2.26, "tensor": [[3.06, 1.03, 0], [-1.03, 3.06, 0], [0, 0, 0.68]]}, {"site": "P2", "mean": 2.22, "tensor": [[3.0, -1.05, 0], [1.05, 3.0, 0], [0, 0, 0.67]]}, {"site": "S1", "mean": -1.43, "tensor": [[-1.12, -0.23, 0.19], [-0.36, -2.47, -0.11], [0.13, -0.07, -0.69]]}, {"site": "S2", "mean": -1.4, "tensor": [[-2.4, 0.34, -0.02], [0.48, -1.19, -0.21], [-0.05, -0.12, -0.62]]}], "infrared_active_frequencies_cm-1": [97, 110, 131, 143, 170, 172, 210, 262, 275, 285, 330, 377, 454, 553, 562, 565], "permittivity_that_each_adds": [0.42, 0.09, 1.92, 0.0, 0.14, 0.01, 0.08, 0.0, 0.08, 0.4, 0.07, 0.0, 0.02, 0.0, 0.28, 0.25], "other_optical_frequencies_cm-1": [], "highest_polar_longitudinal_frequency_cm-1": 597}, "measured": ["Measured: electronic permittivity 6.645 (single crystal, in the basal plane, constant term A)."], "structure": {"cell": {"a": 6.017, "c": 19.484}, "sites": [["Sn", "3a", 0, 0, 0], ["P", "3a", 0, 0, 0.2757], ["P", "3a", 0, 0, 0.3896], ["S", "9b", 0.0122, 0.3393, 0.0845], ["S", "9b", 0.0132, 0.676, 0.9148]], "relaxed_in": "r²SCAN+rVV10", "starting_structure": "a calculated one from the Materials Project"}, "ground_state": {"method": "r²SCAN+rVV10", "program": "dft", "energy_above_hull_meV_per_atom": 0, "magnetic_order": "none"}, "notes_on_the_results": {"notes": ["Of the 3.76 that the ions add to the mean permittivity, 1.92 comes from the vibration at 131 cm⁻¹ (kinetic energy 66% S and 33% Sn), 0.42 from that at 97 cm⁻¹ (89% S) and 0.40 from that at 285 cm⁻¹ (88% S). The polar vibrations' mean frequency, weighted by what each adds and taken over inverse squares, is 145 cm⁻¹.", "The lowest optical vibration's kinetic energy is 89% S, and the highest one's 61% P and 39% S."]}, "run_times": {"this_property": ["r²SCAN+rVV10 finite-difference Γ-point phonons with their ground state (9 atoms, 81 k-points): 42 s on 16 vCPUs (AMD EPYC).", "r²SCAN DFPT permittivity and Born charges with their ground state (9 atoms, 81 k-points, further k-points of its own for the field's response): 18 s on 4 vCPUs (AMD EPYC 9R45).", "Together these used 12 vCPU-minutes."]}}